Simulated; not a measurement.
{"formula": "Ga2AlAsSe3", "space_group": "Cm", "property": "electronic permittivity and Born charges", "method": {"name": "HSE06 perturbation theory, with the ions held, on the structure from r²SCAN+rVV10", "program": "dft", "known_error": "In our tests of HSE06 on 19 crystals without moments, the electronic permittivity was typically 2% from the measured one, and at worst 35% too low."}, "notes": ["The indices and the reflectance, at normal incidence, hold well below the gap and above the vibrations, and the polarisability is by Clausius and Mossotti's relation. A single permittivity is a mean over directions, and the single index and the reflectance follow from the mean electronic permittivity. The principal indices are listed lowest first, and the birefringence is their spread.", "Tensors have x along a and y in the plane of a and b, and a Born tensor is that of the atom at its site's listed position, with a row for each direction of the field. An element's sites are numbered in the structure's order.", "The structure's stability wasn't tested in HSE06."], "caution": "Some of these results are doubtful; see the notes after them.", "values": {"electronic_permittivity": 7.04, "refractive_index": 2.65, "principal_refractive_indices": [2.621, 2.656, 2.681], "birefringence": 0.06, "reflectance_below_the_gap": 0.205, "electronic_polarisability_Å3_per_formula_unit": 26.9, "electronic_permittivity_tensor": [[6.9, 0, -0.06], [0, 7.19, 0], [-0.06, 0, 7.03]], "born_charges_e": [{"site": "Ga1", "mean": 2.4, "tensor": [[2.12, 0, 0.38], [0, 2.51, 0], [-0.41, 0, 2.56]]}, {"site": "Ga2", "mean": 2.46, "tensor": [[2.18, 0, -0.44], [0, 2.64, 0], [0.31, 0, 2.55]]}, {"site": "Al", "mean": 2.42, "tensor": [[2.88, 0, -0.17], [0, 2.47, 0], [-0.08, 0, 1.9]]}, {"site": "As", "mean": -1.88, "tensor": [[-1.75, 0, -0.1], [0, -2.09, 0], [0.01, 0, -1.79]]}, {"site": "Se1", "mean": -1.62, "tensor": [[-2.49, 0, 0.3], [0, -0.87, 0], [0.3, 0, -1.48]]}, {"site": "Se2", "mean": -1.78, "tensor": [[-2.11, 0, -0.42], [0, -2.19, 0], [-0.52, 0, -1.05]]}, {"site": "Se3", "mean": -2.0, "tensor": [[-0.84, 0, 0.45], [0, -2.47, 0], [0.4, 0, -2.69]]}]}, "structure": {"cell": {"a": 13.002, "b": 3.873, "c": 6.789, "beta": 99.18}, "sites": [["Ga", "2a", 0, 0, 0], ["Ga", "2a", 0.4921, 0, 0.5077], ["Al", "2a", 0.2289, 0, 0.7672], ["As", "2a", 0.4212, 0, 0.8173], ["Se", "2a", 0.1817, 0, 0.0811], ["Se", "2a", 0.681, 0, 0.548], ["Se", "2a", 0.9214, 0, 0.3102]], "relaxed_in": "r²SCAN+rVV10", "starting_structure": "a calculated one, made by putting other elements into a structure from the Materials Project or the Crystallography Open Database and relaxing it with the learned potential PET-OMat"}, "ground_state": {"method": "r²SCAN+rVV10", "program": "dft", "energy_above_hull_meV_per_atom": 28, "magnetic_order": "none"}, "notes_on_the_results": {"notes": ["Those differ slightly, which adds to the error of any difference between the runs, and can by itself fail a check.", "The field's k-mesh was a little too coarse. So HSE06's response is corrected by two thirds of the change that r²SCAN shows from that mesh to a converged one, since HSE06's electronic permittivity changed by about that share in our tests. Uncorrected, the mean electronic permittivity is 6.84.", "Where the gap without exact exchange is narrow or closed, as it is here, HSE06's electronic permittivity can be far off.", "The remaining notes are on the crystal's structure and ground state.", "At its size, the gap in r²SCAN+rVV10 is typically 20 to 40% too narrow, by our tests, and can be under half the real one."]}, "run_times": {"this_property": ["HSE06 single point (7 atoms, 60 k-points): 20 s on 16 vCPUs (AMD EPYC).", "HSE06 DFPT permittivity and Born charges with their ground state (7 atoms, 60 k-points): 14 min on 16 vCPUs (AMD EPYC).", "r²SCAN DFPT permittivity and Born charges with their ground state (7 atoms, 60 k-points): 61 s on 16 vCPUs (AMD EPYC).", "r²SCAN DFPT permittivity and Born charges with their ground state (7 atoms, 128 k-points, 363-point k-mesh for the density and further k-points of its own for the field's response): 92 s on 16 vCPUs (AMD EPYC).", "Together these used 4.5 vCPU-hours."]}}